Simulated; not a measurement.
{"formula": "GdAlO3", "space_group": "Pnma", "property": "core-level binding energy in X-ray photoemission", "of": {"line": "Al 2p3/2"}, "method": {"name": "HSE06 without the valence electrons' spin–orbit coupling, with a core electron taken out of one atom in a supercell of 80 atoms, and the valence electrons relaxed (ΔSCF)", "program": "dft", "known_error": "In our tests without moments, this calculation in HSE06 missed 25 measured lines of B to Ti by 0.45 eV on average, mostly on the low side."}, "notes": ["The spins were started in the crystal's antiferromagnetic order.", "The hole leaves the supercell charged. The DFT code adds 0.48 eV for its periodic images, with the electrons' permittivity of 4.5 to 4.7 that it gives in PBEsol.", "Counted from the valence band's top, an energy tells as much of that top as of the atom's charge, and a spectrum that is counted from the Fermi level would lie higher.", "The energies are the calculation's own, with no measured line to set their scale. In the supercell, the DFT code's search for a lower state of the electrons was off. Satellites, vibrations and surfaces are left out.", "The remaining notes are on the crystal's structure and ground state.", "The gap in r²SCAN is typically 20 to 30% too narrow, by our tests.", "r²SCAN can choose the wrong magnetic order, or give one to a crystal that really has none."], "values": {"binding_energy_from_the_valence_band_top_eV": 70.67, "counted_from": "the valence band's top"}, "structure": {"cell": {"a": 5.307, "b": 7.444, "c": 5.247}, "sites": [["Gd", "4c", 0.0396, 0.25, 0.4911], ["Al", "4a", 0, 0, 0], ["O", "4c", 0.4849, 0.25, 0.5742], ["O", "8d", 0.2147, 0.5395, 0.7152]], "relaxed_in": "r²SCAN", "starting_structure": "a measured one from the Crystallography Open Database"}, "ground_state": {"method": "r²SCAN", "program": "dft", "energy_above_hull_meV_per_atom": 0, "magnetic_order": "antiferromagnetic"}, "notes_on_the_results": {"notes": ["The same calculation in plain r²SCAN gives 73.02 eV. Part of that difference is the core's own, and alike in all of the element's crystals."]}, "run_times": {"this_property": ["HSE06 single point (20 atoms, 32 k-points, spin-polarised): 50 s on 16 vCPUs (AMD EPYC).", "PBEsol DFPT permittivity and Born charges with their ground state (20 atoms, 54 k-points, 96-point k-mesh for the field's response in a reduced basis, spin-polarised): 2.0 min on 16 vCPUs (AMD EPYC).", "pydefect, image-charge correction: 2 s on 4 vCPUs (AMD EPYC).", "HSE06 ΔSCF core-level binding energy from a ground state and a core-hole run (80 atoms, 8 k-points, spin-polarised): 31 min on 32 vCPUs (AMD EPYC).", "r²SCAN single point (20 atoms, 32 k-points, spin-polarised): 22 s on 4 vCPUs (AMD EPYC).", "r²SCAN ΔSCF core-level binding energy from a ground state and a core-hole run (80 atoms, 8 k-points, spin-polarised): 2.7 min on 16 vCPUs (AMD EPYC).", "Together these used 18 vCPU-hours."]}}